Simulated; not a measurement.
{"formula": "GaTe", "space_group": "R3m", "property": "Pockels effect", "method": {"name": "r²SCAN perturbation theory for χ⁽²⁾, the Raman tensors and the Born charges, and r²SCAN+rVV10 finite displacements for the vibrations at Γ, in a clamped cell at 0 K and at low optical frequency", "program": "The DFT code, with our own scripts for combining those by Veithen, Gonze and Ghosez's formula", "known_error": "In our tests on three crystals whose gaps in r²SCAN are under 1.5 eV, CdSe's r was 0.9 times the measured one, GaAs's 1.4 times, and CuCl's had the wrong sign."}, "notes": ["r is in Voigt's notation, with x along a and z along c. Symmetry gives the entries that aren't listed, and all change sign in the inverted crystal.", "Each largest value is over all polarisations of the light and directions of the field. The field's sense, which isn't given, is the one that makes r positive, and its parts' signs follow that.", "A field E changes the refractive index n by −n³rE/2.", "The values leave out spin–orbit coupling.", "The remaining notes are on the crystal's structure and ground state.", "Without spin–orbit coupling, a narrow gap in r²SCAN+rVV10 of a compound of Sb, Te, Hg or Tl can be too wide as well as too narrow."], "values": {"largest_r_pm_per_V": 2.45, "largest_n3r_pm_per_V": 69.1, "largest_n3r_over_the_permittivity_along_the_field_pm_per_V": 6.04, "of_the_largest_r": {"light_polarised": "at θ = 81° from z and φ = 30° from x", "field": "at θ = 82° from z and φ = 30° from x", "electrons_part_pm_per_V": 2.57, "ions_part_pm_per_V": -0.12, "clamped_permittivity_along_the_field": 11.6, "vibrations_that_give_most": [{"frequency_cm-1": 181, "part_pm_per_V": -0.2, "kinetic_energy": "65% on Ga and 35% on Te"}, {"frequency_cm-1": 176, "part_pm_per_V": 0.04, "kinetic_energy": "65% on Ga and 35% on Te"}, {"frequency_cm-1": 47, "part_pm_per_V": 0.03, "kinetic_energy": "65% on Te and 35% on Ga"}]}, "of_the_largest_n3r_over_the_permittivity": {"light_polarised": "at θ = 83° from z and φ = 30° from x", "field": "at θ = 66° from z and φ = 30° from x", "refractive_index": 3.046, "r_pm_per_V": 2.35, "electrons_part_pm_per_V": 2.45, "ions_part_pm_per_V": -0.1, "clamped_permittivity_along_the_field": 11.0, "vibrations_that_give_most": [{"frequency_cm-1": 181, "part_pm_per_V": -0.18, "kinetic_energy": "65% on Ga and 35% on Te"}, {"frequency_cm-1": 176, "part_pm_per_V": 0.03, "kinetic_energy": "65% on Ga and 35% on Te"}]}, "r_pm_per_V": {"r22": -2.37, "r33": 1.38, "r51": 0.37, "r13": 0.3}, "electrons_parts_pm_per_V": {"r22": -2.52, "r33": 1.09, "r51": 0.32, "r13": 0.24}, "ions_parts_pm_per_V": {"r22": 0.15, "r33": 0.29, "r51": 0.06, "r13": 0.06}, "refractive_indices_for_light_polarised": {"across c": 3.052, "along c": 2.653}}, "structure": {"cell": {"a": 4.071, "c": 25.381}, "sites": [["Ga", "3a", 0, 0, 0], ["Ga", "3a", 0, 0, 0.0956], ["Te", "3a", 0, 0, 0.2839], ["Te", "3a", 0, 0, 0.4785]], "relaxed_in": "r²SCAN+rVV10", "starting_structure": "a calculated one from the Alexandria database"}, "ground_state": {"method": "r²SCAN+rVV10", "program": "dft", "energy_above_hull_meV_per_atom": 0, "magnetic_order": "none"}, "notes_on_the_results": {"notes": ["The electrons' response keeps r²SCAN's own gap, which is about 0.6 eV on its k-mesh, though a mesh can miss the band edges. The cell is clamped, as above its acoustic resonances, so the part that a piezoelectric strain adds is left out.", "The product n³r is largest for about the same light and field as r."]}, "run_times": {"this_property": ["r²SCAN DFPT Raman tensors and χ⁽²⁾ with their ground state (4 atoms, 6×6×6 k-mesh, 13×13×13 k-mesh for the density and further k-points of its own for the field's response): 2.9 min on 16 vCPUs (AMD EPYC).", "r²SCAN+rVV10 finite-difference Γ-point phonons with their ground state (4 atoms, 242 k-points): 21 s on 16 vCPUs (AMD EPYC).", "r²SCAN DFPT permittivity and Born charges with their ground state (4 atoms, 242 k-points, 512-point k-mesh for the density and further k-points of its own for the field's response): 96 s on 4 vCPUs (AMD EPYC).", "Together these used 59 vCPU-minutes."]}}